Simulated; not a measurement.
{"formula": "TaV6Mo5", "space_group": "Cmmm", "property": "relaxed structure and formation energy", "method": {"name": "r²SCAN", "program": "dft", "known_error": "On alloys and other crystals with few anions or none in our tests, it missed measured formation enthalpies by 0.05 eV per atom and volumes by 1.5% on average. Its competing phases and elements may have used any of our builds. Put on one zero, their energies agreed within 0.13 meV per atom in nine of ten, but about one magnetic run in fifty ended in another state."}, "notes": ["A learned potential took the relaxation's first steps, and DFT finished it. No distortion of lower symmetry was looked for, except any that an order of spins or orbitals brings, so the crystal may be unstable against one.", "The values with spin–orbit coupling rest on a further run, with no atom moved. All the others leave it out.", "The hull is built from a list of measured and predicted phases of these elements, in the same method. Most of those were relaxed by a learned potential and then loosely by DFT, which in a few left the potential's cell as it was.", "In our tests the cohesive energies of 22 transition metals missed by 0.4 eV per atom on average, and a compound carries its elements' errors in proportion.", "The states at the Fermi level are averaged over about 0.1 eV.", "A label such as V1 counts that element's sites, in the structure's order.", "The formation energy is relative to bcc Ta, bcc V and bcc Mo.", "Our list of phases has no other structure of this formula, so none was compared."], "values": {"formation_energy_eV_per_atom": -0.101, "energy_above_hull_meV_per_atom": 42, "cohesive_energy_eV_per_atom": 5.45, "band_gap_eV": 0.0, "states_at_fermi_level_per_eV_per_atom": 0.91, "unenhanced_sommerfeld_coefficient_mJ_per_K2_per_mol_of_atoms": 2.15, "density_g_per_cm3": 9.22, "volume_Å3_per_atom": 14.5, "magnetic_order": "none", "formation_energy_with_spin_orbit_eV_per_atom": -0.102, "band_gap_with_spin_orbit_eV": 0.0, "states_at_fermi_level_with_spin_orbit_per_eV_per_atom": 0.92, "dimensions_of_bonding": 3, "is_polar": false, "nearest_neighbours_Å": {"V–Mo": 2.61, "Ta–V": 2.69}, "neighbours": {"Ta": "8 V (4 at 2.69 and 4 at 2.70 Å) and 6 Mo (4 at 3.06 and 2 at 3.08 Å)", "V1": "6 Mo (2 at 2.64, 2 at 2.65 and 2 at 2.66 Å), 2 Ta at 2.69 Å and 6 V (1 at 3.01, 4 at 3.10 and 1 at 3.14 Å)", "V2": "7 Mo at 2.61 to 2.68 Å, 1 Ta at 2.70 Å and 6 V at 3.02 to 3.12 Å", "Mo1": "8 V (4 at 2.65 and 4 at 2.67 Å), 4 Mo at 3.07 Å and 2 Ta at 3.08 Å", "Mo2": "8 V (2 at 2.65, 2 at 2.66 and 4 at 2.68 Å), 2 Ta at 3.06 Å and 4 Mo (2 at 3.08 and 2 at 3.09 Å)", "Mo3": "8 V (2 at 2.61, 2 at 2.64 and 4 at 2.65 Å) and 6 Mo (2 at 3.06, 2 at 3.07 and 2 at 3.08 Å)"}, "lowest_mixture_of_other_formulas": [{"formula": "VMo", "space_group": "Pm-3m", "share_of_atoms": 0.75, "formation_energy_eV_per_atom": -0.13, "structure_is_from": "OQMD"}, {"formula": "Ta2V3Mo", "space_group": "R-3m", "share_of_atoms": 0.25, "formation_energy_eV_per_atom": -0.18, "structure_is_from": "Alexandria"}], "energy_above_that_mixture_meV_per_atom": 42}, "structure": {"cell": {"a": 4.354, "b": 12.987, "c": 6.155}, "sites": [["Ta", "2a", 0, 0, 0], ["V", "4l", 0, 0.5, 0.2553], ["V", "8n", 0, 0.1694, 0.2532], ["Mo", "2d", 0, 0, 0.5], ["Mo", "4i", 0, 0.3346, 0], ["Mo", "4j", 0, 0.3329, 0.5]], "relaxed_in": "r²SCAN", "before_relaxation": {"source": "a calculated one from the Alexandria database", "space_group": "Cmmm", "cell": {"a": 4.375, "b": 13.07, "c": 6.185}, "sites": [["Ta", "2a", 0, 0, 0], ["V", "4l", 0, 0.5, 0.2547], ["V", "8n", 0, 0.1691, 0.2529], ["Mo", "2d", 0, 0, 0.5], ["Mo", "4i", 0, 0.3344, 0], ["Mo", "4j", 0, 0.333, 0.5]]}}, "notes_on_the_results": {"notes": ["No lower state came from starting with parallel or opposed spins."]}, "run_times": {"relaxation_and_ground_state": ["The learned potential PET-OMat, first guess at the structure, which DFT may not use (12 atoms): 10 s on 4 vCPUs (AMD EPYC).", "r²SCAN single point, 9 runs (12 atoms): from 14 s (48 k-points, spin-polarised) to 51 s (192 k-points, spin-polarised, light settings) on 4 vCPUs (AMD EPYC), summing to 4.6 min.", "r²SCAN single point, 3 runs: from 15 s (12 atoms, 540 k-points) to 17 s (24 atoms, 96 k-points, spin-polarised, light settings) on 16 vCPUs (AMD EPYC), summing to 48 s.", "r²SCAN relaxation, 2 runs (12 atoms): 13 s (216 k-points, 6 steps) and 18 s (540 k-points, 5 steps) on 16 vCPUs (AMD EPYC).", "r²SCAN single point with band energies (12 atoms, 270 k-points, bands at 238 k-points): 20 s on 16 vCPUs (AMD EPYC).", "r²SCAN single point with density of states (12 atoms, 144 k-points, 1,152-point k-mesh for the density of states): 10 s on 16 vCPUs (AMD EPYC).", "r²SCAN+SOC single point with density of states (12 atoms, 144 k-points, 1,152-point k-mesh for the density of states): 43 s on 16 vCPUs (AMD EPYC).", "Together these used 59 vCPU-minutes."]}}